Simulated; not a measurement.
{"formula": "Ac2AgIn3", "space_group": "Cm", "property": "orbital make-up of the electronic states", "method": {"name": "r²SCAN, with Löwdin's projections of the states", "program": "our DFT code", "known_error": "In our tests on 61 crystals, our DFT code and VASP agreed within 0.05 eV on a centre and 1 point on a share nine times in ten, but another choice of orbitals often changes a share by 10 to 60% of itself, and typically moves a centre by 0.1 eV, or by 0.3 for an early metal's d and 0.7 for a metal's p."}, "notes": ["Our DFT code projects the states on free atoms' orbitals, made orthogonal by Löwdin's method, and our own script averages over energy, so counts and shares are approximate.", "A shell's centre is the mean energy of the middle 80% of its filled states, over all its element's atoms, and its marks are the means around their 10% and 90% points. Its count includes its share of the bonds, so a formally empty shell has one too.", "Energies are from the Fermi level, and states are counted down to −12 eV, or −17 for Ac 6d, In 5s and In 5p. A shell may have gaps between its marks, so its centre is a mean and needn't be a level. Weight in a distant band can pull a mark far out, and the centre too.", "Densities of states are of both spins, and are converged to about 5%, except beside narrow peaks and in dips. Those at the Fermi level are averaged over about 0.1 eV, so beside a steep edge they take in its tail.", "The rest of the states lies in shells that aren't named, such as most elements' outer s, or in no orbital, as between the atoms. Most metals' empty p shells aren't projected on, so their neighbours' counts and shares take in part of that weight.", "The d shell of Ac is wide enough to take in part of the neighbours' states, so its weight in the filled states and at the Fermi level can be too high.", "The f shell of Ac is empty in the free atom, so its count is mixed in from other states, and its weight in the filled states and at the Fermi level depends much on the projection.", "These states are calculated without spin–orbit coupling, which would split In 5p."], "structure": {"cell": {"a": 11.737, "b": 5.082, "c": 8.217, "beta": 133.66}, "sites": [["Ac", "2a", 0, 0, 0], ["Ac", "2a", 0.0728, 0, 0.5771], ["Ag", "2a", 0.3646, 0, 0.5618], ["In", "2a", 0.3735, 0, 0.1835], ["In", "2a", 0.6895, 0, 0.9857], ["In", "2a", 0.7038, 0, 0.4005]], "relaxed_in": "r²SCAN", "starting_structure": "a calculated one from the Alexandria database"}, "values": {"filled_shells": {"Ac 6d": {"electrons_per_atom": 2.2, "centre_eV": -2.39, "lower_mark_eV": -6.4, "upper_mark_eV": -0.4}, "Ac 5f": {"electrons_per_atom": 0.3, "centre_eV": -2.46, "lower_mark_eV": -5.9, "upper_mark_eV": -0.5}, "Ag 4d": {"electrons_per_atom": 9.7, "centre_eV": -5.03, "lower_mark_eV": -5.5, "upper_mark_eV": -4.5}, "In 5s": {"electrons_per_atom": 1.1, "centre_eV": -5.89, "lower_mark_eV": -7.7, "upper_mark_eV": -2.6}, "In 5p": {"electrons_per_atom": 2.2, "centre_eV": -2.48, "lower_mark_eV": -8.2, "upper_mark_eV": -0.6}}, "states_at_the_fermi_level_per_eV_per_atom": 0.52, "mean_states_per_eV_per_atom_in_ranges_from_the_fermi_level": {"−1.5 to 0 eV": 0.56, "−0.3 to 0 eV": 0.28, "0 to 0.3 eV": 0.85, "0 to 1.5 eV": 0.59}, "shares_at_the_fermi_level_percent": {"Ac 6d": 58, "In 5p": 24, "Ac 5f": 5, "In 5s": 3, "Ag 4d": 2, "the rest": 8}, "states_at_the_fermi_level_per_eV_per_atom_of_its_element": {"Ac 6d": 0.9, "Ac 5f": 0.082, "Ag 4d": 0.048, "In 5s": 0.033, "In 5p": 0.25}}, "ground_state": {"method": "r²SCAN", "program": "our DFT code", "energy_above_hull_meV_per_atom": 9, "magnetic_order": "none"}, "notes_on_the_results": {"notes": ["Within 1.5 eV of the Fermi level the density of states, per eV and atom and averaged over about 0.1 eV, is highest (0.93) at +0.15 eV. It stays above half of that from −0.03 to +0.33 eV. Within 1.5 eV of the Fermi level it is lowest (0.25) at −0.20 eV."]}, "run_times": {"this_property": ["Our DFT code, r²SCAN single point with density of states (6 atoms, 8×8×8 k-mesh, 15×15×15 k-mesh for the density of states): 2.2 min on 16 vCPUs (Intel Xeon)."]}}